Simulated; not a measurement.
{"formula": "AgCdAlTe3", "space_group": "Cm", "property": "point defect", "of": {"defect": "Fe on Al's site"}, "method": {"name": "HSE06 supercell at one k-point, with the atoms held where r²SCAN+rVV10 left them after a search in PBEsol, and corrected for its size", "program": "VASP 6.6.1, with our DFT code for the band gap and the permittivities, and pydefect 0.10.1 for the correction", "known_error": "Twelve levels of V to Ni in five semiconductors, none an oxide or halide, lay 0.2 eV too near the valence band on average and up to 0.75."}, "notes": ["Charges from +1 to −3 were calculated, in a supercell of 48 atoms whose images lie 10.9 Å apart. There, at one mean-value k-point, away from Γ, VASP relaxed 26 defect structures with PBEsol, and then, with r²SCAN+rVV10, the best at each charge that the defect held. A relaxation stops, often at its first step in the second functional, once it is predicted to gain under 4 meV more in the first or 8 meV in the second, and that gain is counted. One that runs out of steps may have up to 50 meV left. The size correction (after Kumagai and Oba) uses a static permittivity of 9.8 to 10.3 by axis.", "Where Fe has a partly filled d or f shell, its levels are less sure, since its structures and spins come from semilocal functionals, and a hybrid too can misplace such a shell.", "Only the nearest neighbours are listed, so longer bonds may be left out.", "The remaining notes are on the crystal's structure and ground state.", "r²SCAN+rVV10 puts Cu's and Ag's filled d levels too high, so such a compound's gap is typically 0.6 to 1.1 eV too narrow, and can close."], "structure": {"cell": {"a": 14.828, "b": 4.427, "c": 6.434, "beta": 115.74}, "sites": [["Ag", "2a", 0, 0, 0], ["Cd", "2a", 0.3283, 0, 0.3257], ["Al", "2a", 0.6595, 0, 0.6421], ["Te", "2a", 0.1602, 0, 0.8833], ["Te", "2a", 0.5014, 0, 0.2558], ["Te", "2a", 0.8242, 0, 0.5899]], "relaxed_in": "r²SCAN+rVV10", "starting_structure": "a calculated one, made by putting other elements into a structure from the Materials Project or the Crystallography Open Database and relaxing it with the learned potential PET-OMat"}, "values": {"host_band_gap_eV": 1.32, "stable_charges": [0, -1], "transition_levels": [{"charges": "0/-1", "above_valence_band_eV": 0.01, "below_conduction_band_eV": 1.32}]}, "ground_state": {"method": "r²SCAN+rVV10", "program": "our DFT code", "energy_above_hull_meV_per_atom": 20, "magnetic_order": "none"}, "notes_on_the_results": {"notes": ["VASP then ran HSE06 on three of the defect's structures and on the perfect cell, with the atoms held. Those are the states that were stable in r²SCAN or might become so, with any other spin that lay lowest in PBEsol but that neither of the two could hold, and the hybrid hasn't tested any other charge. The valence-band top is the perfect cell's highest level, moved by r²SCAN's step from its k-point to the true top, and the gap of 1.3 eV is HSE06's by our DFT code. These values leave out spin–orbit coupling, which narrows the ground state's gap by 0.07 eV.", "As the Fermi level rises through the gap, the defect's charge goes from 0 to −1. (0/−1) lies 0.01 eV above the valence-band top and 1.32 eV below the conduction-band bottom. No positive state was found to be stable in the gap.", "Counting from the valence-band top, the study from r²SCAN+rVV10's energies, in the same gap, has (0/−1) at 0.48 eV.", "At a charge of −1, with four unpaired electrons and 96% of the atoms' spin on one Fe, it has 4 Te at 2.57 to 2.69 Å, where Al had 4 Te at 2.57 to 2.70 Å. At a charge of 0, with five unpaired electrons and 85% of the atoms' spin on one Fe, it has 4 Te at 2.54 to 2.67 Å, where Al had 4 Te at 2.57 to 2.70 Å."]}, "run_times": {"this_property": ["Our DFT code, r²SCAN single point, 2 runs (6 atoms): 5 s (48 k-points) and 29 s (192 k-points) on 4 vCPUs.", "Our DFT code, r²SCAN single point with band energies (6 atoms, 135 k-points, bands at 164 k-points): 17 s on 16 vCPUs (Intel Xeon).", "Our DFT code, r²SCAN single point with band energies (6 atoms, 135 k-points, bands at 21 k-points): 22 s on 4 vCPUs (Intel Xeon Platinum 8488C).", "Our DFT code, HSE06 single point with band energies (6 atoms, 72 k-points, bands at 2 k-points): 77 s on 16 vCPUs (AMD EPYC).", "Our DFT code, HSE06 single point (6 atoms, 72 k-points): 59 s on 16 vCPUs (AMD EPYC).", "Our DFT code, r²SCAN single point with band energies (6 atoms, 135 k-points, bands at 4 k-points): 14 s on 4 vCPUs (AMD EPYC).", "Our DFT code, r²SCAN DFPT Γ-point phonons, permittivity and Born charges with their ground state (6 atoms, 135 k-points, further k-points of its own for the field's response): 66 s on 16 vCPUs (AMD EPYC).", "pydefect, finite-size charge corrections, 29 runs: 1 to 4 s each on 4 vCPUs (AMD EPYC), summing to 61 s.", "Its runs, timed or not, include those on the perfect crystal, and the semilocal search for the defect's structures."]}}